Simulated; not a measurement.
{"formula": "Tl5Nb2S4Br9", "space_group": "Immm", "property": "Bader charges", "method": {"name": "r²SCAN+rVV10, with Bader's analysis of the density", "program": "our DFT code", "known_error": "In our tests on over 100 crystals, our DFT code's and VASP's mean charges of an element differed by 0.01 e in the median, and by about 0.3 e at most, in perchlorates, where our DFT code's match a calculation with all the electrons."}, "notes": ["Sites are numbered by element in the order of the structure's list, and are given only where an element's atoms differ by 0.05 e or more.", "A Bader charge is not an oxidation state: in a salt it's usually smaller, and in an alloy it also counts how the atoms share the space.", "Our own script averages the atoms' charges, and gives any maximum of the density on a bond between two like atoms of a non-metal or metalloid to those atoms.", "The values leave out spin–orbit coupling.", "The remaining notes are on the crystal's structure and ground state.", "The gap in r²SCAN+rVV10 is typically 20 to 30% too narrow, by our tests."], "values": {"mean_charges_e": {"Tl": 0.7, "Nb": 1.77, "S": -0.39, "Br": -0.61}, "charges_of_unlike_sites_e": {"Br1": -0.7, "Br2": -0.59, "Br3": -0.61}, "mean_basin_volumes_Å3": {"Tl": 31.3, "Nb": 12.3, "S": 23.3, "Br": 33.2}}, "structure": {"cell": {"a": 7.139, "b": 10.101, "c": 15.888}, "sites": [["Tl", "2a", 0, 0, 0], ["Tl", "8l", 0, 0.282, 0.3364], ["Nb", "4j", 0.5, 0, 0.4098], ["S", "8n", 0.2496, 0.4003, 0], ["Br", "2b", 0, 0.5, 0.5], ["Br", "8l", 0, 0.2342, 0.1353], ["Br", "8m", 0.2494, 0, 0.2839]], "relaxed_in": "r²SCAN+rVV10", "starting_structure": "a calculated one from the Materials Project"}, "ground_state": {"method": "r²SCAN+rVV10", "program": "our DFT code", "energy_above_hull_meV_per_atom": 4, "magnetic_order": "none"}, "run_times": {"this_property": ["Our DFT code, r²SCAN+rVV10 single point with Bader charges (20 atoms, 72 k-points): 19 s on 16 vCPUs (AMD EPYC)."]}}